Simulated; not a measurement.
{"formula": "BiIrF8", "space_group": "P2_1/m", "property": "band gap", "method": {"name": "HSE06, without phonons or spin–orbit coupling", "program": "dft", "known_error": "In our one test on a magnet of a 4d or 5d metal HSE06's gap was about 2 eV wider than the measured one, and in 44 magnetic insulators of 3d metals it missed by 0.7 eV on average."}, "notes": ["Spin–orbit coupling, which is left out, may change this gap.", "Coordinates of k are in the reciprocal axes of the conventional cell.", "The remaining notes are on the crystal's structure and ground state.", "The magnetic orders were compared without spin–orbit coupling, which is strong on Ir, and can change which is lowest.", "r²SCAN+rVV10 can choose the wrong magnetic order, or give one to a crystal that really has none."], "structure": {"cell": {"a": 6.268, "b": 6.779, "c": 7.02, "beta": 106.42}, "sites": [["Bi", "2e", 0.0719, 0.25, 0.4335], ["Ir", "2e", 0.6986, 0.25, 0.8106], ["F", "2e", 0.445, 0.25, 0.8993], ["F", "2e", 0.5038, 0.25, 0.5486], ["F", "2e", 0.8947, 0.25, 0.0759], ["F", "2e", 0.9732, 0.25, 0.729], ["F", "4f", 0.1996, 0.5368, 0.6063], ["F", "4f", 0.2906, 0.0229, 0.1928]], "relaxed_in": "r²SCAN+rVV10", "starting_structure": "a guess, made by putting other elements into another crystal's structure, and relaxing or resizing it with learned potentials"}, "values": {"band_gap_eV": 2.06, "gap_type": "direct", "valence_top_at": "zone-boundary point k = (0.5, 0.5, 0)", "conduction_bottom_at": "zone-boundary point k = (0.5, 0.5, 0)", "least_direct_gap_eV": 2.06, "band_gap_with_spin_orbit_eV": null}, "ground_state": {"method": "r²SCAN+rVV10", "program": "dft", "energy_above_hull_meV_per_atom": 8, "band_gap_eV": 0.55, "band_gap_with_spin_orbit_eV": 0.65, "magnetic_order": "antiferromagnetic"}, "notes_on_the_results": {"notes": ["HSE06 with spin–orbit coupling isn't set up here for magnets. The change that the coupling makes in r²SCAN+rVV10 would leave a gap of 2.17 eV, but what it does to this partly filled shell there needn't hold in HSE06."]}, "run_times": {"this_property": ["HSE06 single point with band energies (20 atoms, 24 k-points, bands at 5 k-points, spin-polarised): 71 s on 16 vCPUs (AMD EPYC)."]}}